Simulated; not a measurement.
{"formula": "La4Cu6MnS10", "space_group": "P-1", "property": "relaxed structure and ground state", "method": {"name": "r²SCAN", "program": "dft", "in_general": "The crystal is relaxed with density functional theory in a plane-wave PAW code, using r²SCAN, a meta-GGA functional, with spin. DFT starts from a learned potential's guess (PET-MAD or PET-OMat) where that lies near the starting structure, and from the starting structure too where the guess goes far. A few collinear magnetic orders are tried wherever a moment survives, and the relaxation keeps the starting symmetry unless such an order lowers it. All this is at 0 K, for perfectly ordered crystals, without zero-point energy, spin–orbit coupling, a Hubbard U or long-range dispersion forces."}, "values": {"volume_Å3_per_atom": 19.37, "density_g_per_cm3": 5.36, "formation_energy_eV_per_atom": -1.432, "cohesive_energy_eV_per_atom": 4.85, "band_gap_eV": 1.73, "least_direct_gap_eV": 1.73, "magnetic_order": "antiferromagnetic", "net_spin_moment_μB_per_formula_unit": 0.0, "largest_atomic_spin_moment_μB": 4.34}, "structure": {"cell": {"a": 6.604, "b": 7.301, "c": 8.822, "alpha": 83.56, "beta": 74.3, "gamma": 89.86}, "sites": [["La", "2i", 0.2234, 0.426, 0.6722], ["La", "2i", 0.4421, 0.0899, 0.2523], ["Cu", "2i", 0.057, 0.8391, 0.5492], ["Cu", "2i", 0.1671, 0.4041, 0.0734], ["Cu", "2i", 0.2764, 0.7039, 0.1543], ["Mn", "1a", 0, 0, 0], ["S", "2i", 0.0293, 0.9142, 0.283], ["S", "2i", 0.1802, 0.4069, 0.3315], ["S", "2i", 0.1804, 0.6924, 0.9187], ["S", "2i", 0.372, 0.2056, 0.9258], ["S", "2i", 0.41, 0.7707, 0.4997]], "relaxed_in": "r²SCAN", "starting_structure": "a measured one from the Crystallography Open Database", "before_relaxation": {"space_group": "P-1", "cell": {"a": 6.608, "b": 7.325, "c": 8.784, "alpha": 83.46, "beta": 74.4, "gamma": 90}, "sites": [["La", "2i", 0.2226, 0.4264, 0.6741], ["La", "2i", 0.4391, 0.0902, 0.2543], ["Cu", "2i", 0.0617, 0.8378, 0.5549], ["Cu", "2i", 0.1653, 0.4006, 0.0739], ["Cu", "2i", 0.2822, 0.6996, 0.1607], ["Mn", "1a", 0, 0, 0], ["S", "2i", 0.028, 0.9134, 0.2838], ["S", "2i", 0.182, 0.4085, 0.3344], ["S", "2i", 0.1878, 0.6903, 0.9166], ["S", "2i", 0.3669, 0.199, 0.9267], ["S", "2i", 0.4161, 0.7692, 0.4976]]}}, "measured": ["Measured at an unlisted temperature: a = 6.608 Å, b = 7.325 Å, c = 8.784 Å, α = 83.46°, β = 74.40° and γ = 90.00° (Ijjaali et al., Journal of Solid State Chemistry 172, 127, 2003; COD 1531571). The relaxed volume is the same. In the measured cell, the relaxed fractional coordinates put every atom within 0.08 Å of its measured place."], "notes_on_the_results": {"notes": ["Relaxed La₄Cu₆MnS₁₀: space group P-1, 21 atoms in the primitive cell, 19.37 Å³ per atom, 5.36 g/cm³", "Neighbours: La1 has 7 S at 2.88 to 3.11 Å and 4 Cu at 3.27 to 3.44 Å [1 more S at 3.87 Å]. La2 has 7 S at 2.89 to 3.07 Å and 4 Cu at 3.31 to 3.47 Å. Cu1 has 4 S at 2.32 to 2.43 Å, 1 Cu at 2.59 Å and 3 La (1 at 3.36, 1 at 3.37 and 1 at 3.47 Å) [CuS₄ tetrahedron, angles 101 to 116°]. Cu2 has 4 S at 2.26 to 2.38 Å, 1 Cu at 2.54 Å, 3 La (1 at 3.27, 1 at 3.43 and 1 at 3.44 Å) and 1 Mn at 3.34 Å [CuS₄ tetrahedron, angles 98 to 118°; 1 more Cu at 3.10 Å]. Cu3 has 4 S at 2.31 to 2.50 Å, 1 Cu at 2.54 Å, 1 Mn at 3.24 Å and 2 La at 3.31 and 3.33 Å [CuS₄ tetrahedron, angles 101 to 118°]. Mn has 6 S (2 at 2.56, 2 at 2.62 and 2 at 2.76 Å) [MnS₆ octahedron, angles 85 to 95°]. S1 has 3 Cu (1 at 2.38, 1 at 2.41 and 1 at 2.43 Å), 1 Mn at 2.56 Å and 2 La at 2.92 and 2.95 Å. S2 has 3 Cu (1 at 2.30, 1 at 2.34 and 1 at 2.50 Å) and 3 La (1 at 2.92, 1 at 2.94 and 1 at 3.11 Å). S3 has 3 Cu (1 at 2.34, 1 at 2.36 and 1 at 2.38 Å), 1 Mn at 2.62 Å and 2 La at 2.91 and 3.03 Å. S4 has 2 Cu at 2.26 and 2.31 Å (113° apart), 1 Mn at 2.76 Å and 3 La (1 at 2.89, 1 at 2.99 and 1 at 3.07 Å). S5 has 1 Cu at 2.32 Å and 4 La at 2.88 to 2.97 Å. The shortest La–Mn distance is 3.85 Å.", "Formation energy: −1.432 eV per atom, from double hcp La (space group P6_3/mmc), fcc Cu (space group Fm-3m), antiferromagnetic δ-Mn (space group Im-3m, lower in r²SCAN than its usual form) and orthorhombic S₈ (space group Fddd).", "Magnetism: antiferromagnetic, with no net moment. Spins are opposed in all of the Mn–Mn pairs at 6.60 Å and in none at 7.30 Å. The spins form alternating (101) layers, 5.9 Å apart. The moments within atomic spheres, whose radii are about 0.4 of each atom's shortest bond and so grow with it, are Mn ±4.34 μB. With these spins parallel, the net moment is 5.00 μB per formula unit, which counts the spin outside the spheres too.", "This is the lowest state found from eight collinear starts. On the structure relaxed from parallel spins, rougher runs with fewer k-points give the states these energies in meV per Mn, by the share of Mn–Mn pairs that are opposed: this order (all at 6.60 Å, none at 7.30 Å and all at 8.82 Å), −3.2; all at 6.60 Å, all at 7.30 Å and all at 8.82 Å, −3.1; none at 6.60 Å, all at 7.30 Å and all at 8.82 Å, −2.9; none at 6.60 Å, none at 7.30 Å and all at 8.82 Å, −2.9; parallel, 0. With the full k-points, and relaxed only where that promised a gain, this state lies 2.5 meV per Mn below parallel spins. Relaxing this order promised next to no gain, so its structure is the one to which the parallel start relaxed. The list leaves out further states, from −2.7 up.", "Band gap (r²SCAN): 1.73 eV, direct. That is in the zone of the magnetic cell, which is twice as large as the crystal's primitive cell and folds its bands."]}, "run_times": {"this_calculation": ["The learned potential PET-OMat, first guess at the structure, which DFT may not use (21 atoms): 13 s on 4 vCPUs (AMD EPYC).", "r²SCAN single point, 15 runs (spin-polarised): from 6 s (21 atoms, 18 k-points, light settings) to 40 s (42 atoms, 48 k-points) on 16 vCPUs, summing to 5.0 min.", "r²SCAN single point (21 atoms, 16 k-points, spin-polarised, light settings): 21 s on 4 vCPUs (AMD EPYC).", "r²SCAN relaxation (21 atoms, 30 k-points, spin-polarised, 6 steps): 20 s on 16 vCPUs (AMD EPYC).", "r²SCAN single point with band energies, 2 runs (42 atoms, 48 k-points, spin-polarised): 47 s (bands at 14 k-points) and 2.1 min (bands at 82 k-points) on 16 vCPUs (AMD EPYC).", "Together these used 2.2 vCPU-hours."]}}